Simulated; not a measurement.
{"formula": "SrCaMnF6", "space_group": "P312", "property": "orbital make-up of the electronic states", "method": {"name": "r²SCAN+U (U = 1.7 eV on Mn), with Löwdin's projections of the states", "program": "our DFT code", "known_error": "In our tests on eleven compounds of Cr to Ni, VASP's U, which acts on other orbitals than our DFT code's, gave the d states 1 to 9 points more of the valence edge, in one made the lowest empty state another band's, and moved the d states' centre up by up to 0.4 eV and the anion's p down by up to 0.6 in the five where those were compared, while another choice of orbitals often changes a share by 10 to 60% of itself."}, "notes": ["Our DFT code projects the states on free atoms' orbitals, made orthogonal by Löwdin's method, and our own script averages over energy, so counts and shares are approximate.", "A shell's centre is the mean energy of the middle 80% of its filled states, over all its element's atoms, and its marks are the means around their 10% and 90% points. Its count includes its share of the bonds, so a formally empty shell has one too.", "What a shell has below the lowest energy that is counted, as in the 2s bands of N, O and F, is left out, so its count can be short.", "Energies are from the valence-band top, and states are counted down to −12 eV. A shell may have gaps between its marks, so its centre is a mean and needn't be a level. Weight in a distant band can pull a mark far out, and the centre too.", "The U lowers the filled states of the shell that it acts on and raises the empty ones, so these figures depend on its size.", "The shares of the highest filled and the lowest empty state are means over any states that are degenerate with them. Those within 0.3 eV can differ, since a flatter band nearby can outweigh that state.", "The empty d shells of Sr and Ca are projected on for the shares, and not for the counts.", "The d shells of Sr and Ca are wide enough to take in part of the neighbours' states, so their weight in the filled states can be too high.", "The remaining notes are on the crystal's structure and ground state.", "In our tests on five chlorides and bromides, the gap in r²SCAN with a U was up to 1.5 eV too narrow. We have tested no fluoride, whose gap may be several eV too narrow.", "r²SCAN+U can choose the wrong magnetic order, or give one to a crystal that really has none."], "caution": "Some of these results are doubtful; see the notes after them.", "values": {"filled_shells": {"Mn 3d": {"electrons_per_atom": 5.1, "centre_eV": -1.63, "lower_mark_eV": -4.6, "upper_mark_eV": -0.1}, "F 2p": {"electrons_per_atom": 5.8, "centre_eV": -3.68, "lower_mark_eV": -4.7, "upper_mark_eV": -2.8}}, "shares_within_0.3_eV_of_the_valence_band_top_percent": {"Mn 3d": 69, "F 2p": 28, "Ca 3d": 1, "the rest": 2}, "shares_within_0.3_eV_of_the_conduction_band_bottom_percent": {"Sr 4d": 4, "F 2p": 2, "the rest": 94}, "shares_of_the_highest_filled_state_percent": {"Mn 3d": 67, "F 2p": 31, "the rest": 2}, "shares_of_the_lowest_empty_state_percent": {"Sr 4d": 3, "F 2p": 1, "the rest": 96}, "other_spins_edge_below_the_valence_band_top_eV": 2.6, "other_spins_edge_above_the_conduction_band_bottom_eV": 0.37, "top_and_bottom_have_opposite_spins": false}, "structure": {"cell": {"a": 5.825, "c": 4.772}, "sites": [["Sr", "1a", 0, 0, 0], ["Ca", "1d", "1/3", "2/3", 0.5], ["Mn", "1e", "2/3", "1/3", 0], ["F", "6l", 0.3672, 0.0116, 0.7609]], "relaxed_in": "r²SCAN+U (U = 1.7 eV on Mn)", "starting_structure": "a calculated one from the Alexandria database"}, "ground_state": {"method": "r²SCAN+U", "program": "our DFT code", "energy_above_hull_meV_per_atom": 119, "magnetic_order": "ferromagnetic", "kind_of_order_is_decided_in_this_method": false}, "notes_on_the_results": {"notes": ["The rest of the states lies in shells that aren't named, such as most elements' outer s, or in no orbital, as between the atoms. At the conduction-band bottom it is so large that the named shells are a poor description. Most metals' empty p shells aren't projected on, so their neighbours' counts and shares take in part of that weight.", "The remaining notes are on the crystal's structure and ground state.", "The magnetic order is undecided, since the lowest states are too close to rank with confidence.", "The gap depends on the order: in r²SCAN+U and on the same k-points, another state, with opposed spins and no net moment, has a gap that is 0.24 eV wider."]}, "run_times": {"this_property": ["Our DFT code, r²SCAN+U single point with density of states, 2 runs (9 atoms, 150 k-points, 1,452-point k-mesh for the density of states, spin-polarised): 31 s each on 16 vCPUs (AMD EPYC).", "Of these, the runs added for the analysis of the shells (methods run: r²SCAN+U) used 8.3 vCPU-minutes.", "Of these, the runs added for the analysis of the band edges (methods run: r²SCAN+U) used 8.3 vCPU-minutes.", "A calculation may also rest on runs that weren't added for it."]}}